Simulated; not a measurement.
{"formula": "Ti6InSn", "space_group": "Amm2", "property": "Bader charges", "method": {"name": "r²SCAN, with Bader's analysis of the density", "program": "our DFT code", "known_error": "In our tests on over 100 crystals, our DFT code's and VASP's mean charges of an element differed by 0.01 e in the median, and by about 0.3 e at most, in perchlorates, where our DFT code's match a calculation with all the electrons."}, "notes": ["Sites are numbered by element in the order of the structure's list, and are given only where an element's atoms differ by 0.05 e or more.", "A Bader charge is not an oxidation state: in a salt it's usually smaller, and in an alloy it also counts how the atoms share the space.", "Our own script averages the atoms' charges, and gives any maximum of the density on a bond between two like atoms of a non-metal or metalloid to those atoms.", "Electrons between the atoms, as in an electride, count as an atom's unless the density has a maximum there.", "The values leave out spin–orbit coupling."], "caution": "The crystal's structure or ground state is in some doubt; see the notes after the results.", "structure": {"cell": {"a": 4.752, "b": 6.121, "c": 9.967}, "sites": [["Ti", "2a", 0, 0, 0], ["Ti", "2b", 0.5, 0, 0.2843], ["Ti", "4d", 0, 0.2406, 0.7331], ["Ti", "4e", 0.5, 0.2417, 0.5541], ["In", "2a", 0, 0, 0.4751], ["Sn", "2b", 0.5, 0, 0.8107]], "relaxed_in": "r²SCAN", "starting_structure": "a calculated one from the Open Quantum Materials Database"}, "values": {"mean_charges_e": {"Ti": 0.55, "In": -1.53, "Sn": -1.76}, "charges_of_unlike_sites_e": {"Ti1": 0.59, "Ti2": 0.58, "Ti3": 0.55, "Ti4": 0.51}, "mean_basin_volumes_Å3": {"Ti": 14.9, "In": 26.9, "Sn": 28.8}}, "ground_state": {"method": "r²SCAN", "program": "our DFT code", "energy_above_hull_meV_per_atom": 7, "magnetic_order": "antiferromagnetic"}, "notes_on_the_results": {"notes": ["The remaining notes are on the crystal's structure and ground state.", "The crystal's relaxation began in space group P-6m2 with 8 atoms in the primitive cell, and didn't keep that symmetry.", "Only some starts reach its moments, and DFT often gives such a metal moments that the real one lacks, so this one's may not be real."]}, "run_times": {"this_property": ["Our DFT code, r²SCAN single point with Bader charges (16 atoms, 550 k-points, spin-polarised): 5.3 min on 16 vCPUs (AMD EPYC)."]}}